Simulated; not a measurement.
{"formula": "SrPbO3", "space_group": "Pnma", "property": "relaxed structure and ground state", "method": {"name": "r²SCAN", "program": "ABINIT 10.8.3", "in_general": "The crystal is relaxed with density functional theory in ABINIT, a plane-wave PAW code, using r²SCAN, a meta-GGA functional, with spin. DFT starts from a learned potential's guess (PET-MAD or PET-OMat) where that lies near the starting structure, and from the starting structure too where the guess goes far. A few collinear magnetic orders are tried wherever a moment survives, and the relaxation keeps the starting symmetry unless such an order lowers it. All this is at 0 K, for perfectly ordered crystals, without zero-point energy, spin–orbit coupling, a Hubbard U or long-range dispersion forces. ABINIT's PAW files are the JTH set, which was made with PBE.", "caveats": ["With this program's PAW files, the formation energies of some oxides, nitrides and fluorides lay 0.04 to 0.07 eV per atom from another program's in tests."]}, "values": {"volume_Å3_per_atom": 14.83, "density_g_per_cm3": 7.68, "formation_energy_eV_per_atom": -1.91, "band_gap_eV": 0.94, "least_direct_gap_eV": 0.94, "magnetic_order": "none"}, "structure": {"cell": {"a": 6.026, "b": 8.366, "c": 5.884}, "sites": [["Sr", "4c", 0.0496, 0.25, 0.4871], ["Pb", "4a", 0, 0, 0], ["O", "4c", 0.4622, 0.25, 0.5986], ["O", "8d", 0.2044, 0.552, 0.701]], "relaxed_in": "r²SCAN", "starting_structure": "a measured one from the Crystallography Open Database", "before_relaxation": {"space_group": "Pnma", "cell": {"a": 5.964, "b": 8.32, "c": 5.86}, "sites": [["Sr", "4c", 0.0453, 0.25, 0.4879], ["Pb", "4a", 0, 0, 0], ["O", "4c", 0.4654, 0.25, 0.6129], ["O", "8d", 0.204, 0.553, 0.7046]]}}, "measured": ["Measured at an unlisted temperature: a = 5.964 Å, b = 8.320 Å and c = 5.860 Å (Zeitschrift für Naturforschung B 30, 277, 1975; COD 2002889). The relaxed volume is 2.0% larger. In the measured cell, the relaxed fractional coordinates put every atom within 0.09 Å of its measured place."], "notes_on_the_results": {"notes": ["Relaxed SrPbO₃: space group Pnma, 20 atoms in the primitive cell, 14.83 Å³ per atom, 7.68 g/cm³", "Neighbours: Sr has 8 O at 2.49 to 2.97 Å [1 more O at 3.49 Å]. Pb has 6 O (4 at 2.18 and 2 at 2.19 Å) [PbO₆ octahedron]. O1 has 2 Pb at 2.18 Å (147° apart) and 2 Sr at 2.49 and 2.57 Å. O2 has 2 Pb at 2.18 and 2.19 Å (149° apart) and 3 Sr (1 at 2.51, 1 at 2.79 and 1 at 2.97 Å). The shortest Sr–Pb distance is 3.43 Å.", "Formation energy: −1.910 eV per atom, from fcc Sr (space group Fm-3m, ferromagnetic in r²SCAN, unlike the real metal; the moments lower it by about 8 meV per atom), fcc Pb (space group Fm-3m) and O₂ molecules.", "Magnetism: no moments survive from a start with parallel spins.", "Band gap (r²SCAN): 0.94 eV, direct, at Γ."]}, "run_times": {"this_calculation": ["ABINIT, r²SCAN single point, 2 runs (20 atoms): 5.9 min (3×3×3 k-mesh, spin-polarised, light settings) and 6.2 min (72 k-points) on 16 vCPUs (AMD EPYC).", "The learned potential PET-OMat, finite-difference Hessian to precondition DFT's relaxation (20 atoms): 12 s on 4 vCPUs (AMD EPYC).", "ABINIT, r²SCAN relaxation (20 atoms, 36 k-points, 2 steps): 4.4 min on 16 vCPUs (Intel Xeon).", "ABINIT, r²SCAN single point with band energies (20 atoms, 72 k-points, bands at 121 k-points): 14 min on 16 vCPUs (AMD EPYC).", "Together these used 8.2 vCPU-hours."]}}